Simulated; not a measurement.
{"formula": "Rb4Cd3Cl10", "space_group": "I4/mmm", "property": "refractive index and optical absorption", "method": {"name": "r²SCAN+rVV10 by independent particles, moved to HSE06's gap, without excitons, local fields, phonons or spin–orbit coupling", "program": "dft", "known_error": "In our tests on 54 crystals with direct gaps over 1.2 eV, it missed the refractive index measured below the gap by 3% on average, while Abbe numbers were about a quarter too high, and absorption near the edge was often only half the measured."}, "notes": ["The onsets share the error of HSE06's gap. In our tests on 31 oxides and halides of Zn, Cd, Ga, In, Ge, Sn or Sb, HSE06's gap was nearly always narrower than the measured one, by 0.55 eV on average.", "The remaining notes are on the crystal's structure and ground state.", "The gap of a halide in r²SCAN+rVV10 is typically 25 to 35% too narrow, by our tests."], "structure": {"cell": {"a": 5.178, "c": 36.59}, "sites": [["Rb", "4e", 0, 0, 0.3006], ["Rb", "4e", 0, 0, 0.4316], ["Cd", "2a", 0, 0, 0], ["Cd", "4e", 0, 0, 0.1428], ["Cl", "4c", 0, 0.5, 0], ["Cl", "4e", 0, 0, 0.0707], ["Cl", "4e", 0, 0, 0.2127], ["Cl", "8g", 0, 0.5, 0.1384]], "relaxed_in": "r²SCAN+rVV10", "starting_structure": "a calculated one from the Alexandria database"}, "values": {"refractive_index_at_long_wavelengths": 1.72, "electronic_permittivity": 2.94, "refractive_index_at_589_nm": 1.74, "refractive_index_at_589_nm_by_polarisation": {"across c": 1.74, "along c": 1.75}, "birefringence_at_long_wavelengths": 0.003, "birefringence_at_589_nm": 0.003, "abbe_number": 35, "onset_of_direct_absorption_at_1_per_μm_eV": 4.35, "onset_above_band_gap_eV": 0.77, "onset_of_direct_absorption_at_10_per_μm_eV": 5.63, "direct_absorption_at_589_nm_per_μm": 0, "efficiency_of_an_ideal_solar_cell_0.5_μm_thick_by_direct_absorption_percent": 0.0}, "ground_state": {"method": "r²SCAN+rVV10", "program": "dft", "energy_above_hull_meV_per_atom": 17, "magnetic_order": "none"}, "notes_on_the_results": {"notes": ["Every transition is moved up by 0.76 eV, which makes the least direct gap 4.32 eV, as in HSE06. The band gap in HSE06 is 3.58 eV, and without phonons nothing is absorbed between the two.", "The transition across r²SCAN+rVV10's least direct gap, at Γ, is allowed: its Kane energy 2|p|²/m is 1.84 eV, as a mean over polarisations (2.8 across c and 0.00 along c). That is summed over the 2 transitions within about 0.03 eV of the lowest. Another strong transition lies only 0.08 eV higher, and isn't counted.", "The polarisations' onsets lie close together: their spread, from where one reaches 1 per μm to where all do, is 0.06 eV.", "Up to 11 eV, the mean ε₂, smoothed by 0.1 eV, has a peak of 3.6 at 10.3 eV."]}, "run_times": {"this_property": ["HSE06 single point with band energies (17 atoms, 25 k-points, bands at 5 k-points): 33 s on 16 vCPUs (Intel Xeon).", "r²SCAN+rVV10 single point with independent-particle optics (17 atoms, 49 k-points, 170 bands, k·p interpolation between the k-points): 63 s on 4 vCPUs (AMD EPYC).", "r²SCAN+rVV10 single point with independent-particle optics (17 atoms, 49 k-points, 1 k-point for the optics, 43 empty bands): 31 s on 4 vCPUs (AMD EPYC).", "Together these used 15 vCPU-minutes."]}}